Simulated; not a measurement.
{"formula": "EuSO4", "space_group": "Pnma", "property": "refractive index and optical absorption", "method": {"name": "r²SCAN by independent particles, moved to HSE06's gap, without excitons, local fields, phonons or spin–orbit coupling", "program": "dft", "known_error": "We have no test on magnets, and in our tests on 54 other crystals with direct gaps over 1.2 eV, it missed the refractive index measured below the gap by 3% on average."}, "notes": ["The onsets share the error of HSE06's gap. In our tests on three rock-salt chalcogenides of divalent europium, HSE06's gap was 1 to 1.5 eV narrower than the measured one, and we have no test on its other compounds.", "The remaining notes are on the crystal's structure and ground state.", "r²SCAN can make the volume of a compound of divalent Eu 5% too small.", "Going by its formulas, the lowest mixture of competing phases holds more trivalent Eu than the crystal does. r²SCAN binds that ion too weakly, and so puts the crystal too low against that mixture, by up to about 100 meV per atom.", "r²SCAN puts europium's filled 4f states too high, so the real gap may be much wider than r²SCAN's.", "r²SCAN can choose the wrong magnetic order, or give one to a crystal that really has none."], "caution": "Some of these results are doubtful; see the notes after them.", "structure": {"cell": {"a": 8.35, "b": 5.353, "c": 6.881}, "sites": [["Eu", "4c", 0.184, 0.25, 0.1569], ["S", "4c", 0.0632, 0.25, 0.6842], ["O", "4c", 0.1961, 0.25, 0.5424], ["O", "4c", 0.406, 0.25, 0.9099], ["O", "8d", 0.0783, 0.0248, 0.8107]], "relaxed_in": "r²SCAN", "starting_structure": "a calculated one from the Materials Project"}, "values": {"refractive_index_at_long_wavelengths": 1.71, "electronic_permittivity": 2.92, "refractive_index_at_589_nm": 1.73, "refractive_index_at_589_nm_by_polarisation": {"along a": 1.74, "along b": 1.72, "along c": 1.72}, "birefringence_at_long_wavelengths": 0.023, "birefringence_at_589_nm": 0.024, "abbe_number": 52, "onset_of_direct_absorption_at_1_per_μm_eV": 4.69, "onset_above_band_gap_eV": 0.49, "onset_of_direct_absorption_at_10_per_μm_eV": 5.23, "direct_absorption_at_589_nm_per_μm": 0, "efficiency_of_an_ideal_solar_cell_0.5_μm_thick_by_direct_absorption_percent": 0.0}, "measured": ["Measured: refractive index 1.666 (BaSO4 type, single crystal, at 589 nm, least principal value).", "Measured: refractive index 1.67 (BaSO4 type, single crystal, at 589 nm, greatest principal value)."], "ground_state": {"method": "r²SCAN", "program": "dft", "energy_above_hull_meV_per_atom": 0, "magnetic_order": "ferromagnetic", "kind_of_order_is_decided_in_this_method": false}, "notes_on_the_results": {"notes": ["Every transition is moved up by 2.32 eV, which makes the least direct gap 4.19 eV, as in HSE06. That is also its band gap.", "The transition across r²SCAN's least direct gap, at Γ, is weak: its Kane energy 2|p|²/m is 0.02 eV, as a mean over polarisations (0.03 along a, 0.02 along b and 0.00 along c). That is summed over the 27 transitions within about 0.03 eV of the lowest. No transition at that point up to 3.0 eV higher has a mean Kane energy of 1 eV.", "Direct absorption that is under 1 per μm, but can still matter in a thick piece, begins at the least direct gap of 4.19 eV.", "The polarisations' onsets lie close together: their spread, from where one reaches 1 per μm to where all do, is 0.07 eV.", "Up to 11 eV, the mean ε₂, smoothed, has peaks of 1.2 at 5.4 eV and 0.66 at 6.9 eV.", "The shift exceeds the gap that it corrects, so the strength of the absorption near the edge is uncertain. Where that absorption is strong, the index is uncertain too, even at long wavelengths. In a magnet one shift for all transitions is crude, and those within an ion's own shell, which colour many such crystals, are missing. r²SCAN misplaces the f levels of Eu, so the transitions from or to them are unreliable.", "The remaining notes are on the crystal's structure and ground state.", "The magnetic order is undecided, since the lowest states are too close to rank with confidence.", "The gap depends on the order: in r²SCAN and on the same k-points, another state, with a net moment of 3.5 μB per formula unit, has a gap that is 0.09 eV wider."]}, "run_times": {"this_property": ["HSE06 single point with band energies (24 atoms, 36 k-points, bands at 8 k-points, spin-polarised): 85 s on 16 vCPUs (AMD EPYC).", "r²SCAN single point with independent-particle optics, 2 runs (24 atoms, 120 k-points, spin-polarised): 47 s (1 k-point for the optics, 82 empty bands) and 9.1 min (116 empty bands) on 16 vCPUs (AMD EPYC).", "Together these used 3.0 vCPU-hours."]}}